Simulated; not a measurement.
{"formula": "PuAuBi2", "space_group": "P4/nmm", "property": "optical response and colour of a metal", "method": {"name": "r²SCAN+rVV10", "program": "dft", "known_error": "In our tests on 21 metals, its reflectance near 633 nm missed the measured one by 4 percentage points in the median, but by 19 to 28 in copper, TiN and AuAl₂, and in an earlier test by 38 in VN."}, "notes": ["The spectrum is that of independent particles, without local fields or spin–orbit coupling. The free electrons' damping isn't calculated, but taken as 0.1 eV. The transitions between bands are smeared by 0.1 eV, and their lifetimes, which would smooth peaks and dips, are left out.", "A reflectance is a flat surface's at normal incidence, and the colour is that of its mirror reflection in daylight. They and ε are means over polarisations. The film is free-standing and has that mean ε, and the sunlight is AM1.5G. The sphere is far smaller than the wavelength, and a value for a range is a mean over photon energy.", "The lowest plasmon is taken as the first energy at which ε₁ rises through zero with an ε₂ under 2, or under 5 if that zero is sharp. The strongest peak of energy loss can lie far higher. Over 8 eV ε₁ often grazes zero, so the plasmon can be many eV wide, and another zero could have counted. Its energy hasn't been tested against measurement.", "The remaining notes are on the crystal's structure and ground state.", "A partly filled 5f shell has several states in r²SCAN, and a calculation can end in one that is up to 0.1 eV per atom above the lowest, with another gap and another ranking of the magnetic orders. In our tests, r²SCAN's volumes for metals with moments on plutonium ran from 6% too small to 10% too large.", "The ground state's moments on plutonium are the spins alone, without the orbital moments that spin–orbit coupling brings. The real moments on plutonium, and their order, may be quite different, and in many such metals they vanish.", "DFT can miss strong correlation in the 5f bands of plutonium, so the real states at the Fermi level may be quite different.", "r²SCAN+rVV10 can give a metal moments that are too large, or that the real one lacks, and can choose the wrong order."], "caution": "The crystal's structure or ground state is in some doubt; see the notes after the results.", "structure": {"origin_choice": 2, "cell": {"a": 4.608, "c": 9.8}, "sites": [["Pu", "2c", 0.25, 0.25, 0.2344], ["Au", "2a", 0.75, 0.25, 0], ["Bi", "2b", 0.75, 0.25, 0.5], ["Bi", "2c", 0.25, 0.25, 0.8081]], "relaxed_in": "r²SCAN+rVV10", "starting_structure": "a guess, made by putting other elements into another crystal's structure, and relaxing or resizing it with learned potentials"}, "values": {"unscreened_plasma_energy_of_free_electrons_eV": 3.19, "least_unscreened_plasma_energy_over_polarisations_eV": 1.52, "polarisation_of_plasmon_and_onset": "across c", "lowest_plasmon_eV": 12.71, "interband_onset_eV": null, "reflectance_percent": {"450 nm": 57, "550 nm": 59, "633 nm": 58, "650 nm": 57}, "permittivity_at_633_nm": {"ε1": 0.12, "ε2": 25}, "interband_ε2": {"0.5 eV": 82, "0.75 eV": 59, "1 eV": 40, "1.25 eV": 35, "1.5 eV": 25, "2 eV": 25, "3 eV": 15, "5 eV": 8.5}, "colour_CIELAB": {"L*": 81, "a*": -1, "b*": 1, "C*": 1}, "sunlight_absorbed_by_an_opaque_piece_percent": 38, "daylight_through_a_10_nm_film_percent": 19, "width_of_hyperbolic_range_eV": 0.0, "absorption_of_a_small_sphere_in_water_um2_per_um3": {"400 to 700 nm": 14, "700 to 1350 nm": 4.4}, "mean_interband_ε2_from_800_to_2500_nm": 45}, "ground_state": {"method": "r²SCAN+rVV10", "program": "dft", "energy_above_hull_meV_per_atom": 0, "magnetic_order": "antiferromagnetic"}, "notes_on_the_results": {"notes": ["The free electrons' plasma energy is 3.19 eV (3.8 across c and 1.5 along c). The plasmon is given for light polarised across c, where the crystal conducts best. With the transitions between bands, the lowest plasmon lies at 12.71 eV, where that polarisation's ε₁ rises through zero and ε₂, with the free electrons' part, is 0.91.", "For light polarised across c, the ε₂ of the transitions between bands is already over 1 at 0.3 eV, the lowest energy that is looked at, so no onset is given. A clear window, in which it stays under 1 just above the plasmon, is looked for only where the plasmon lies under 5 eV.", "At 633 nm, by axis, ε is −2.5 + 24i across c and 5.4 + 28i along c.", "The absorption of a small sphere of it in water has no strong, clear peak between 0.5 and 5 eV, but rises to 63 μm² per μm³ by 5 eV. The sphere's plasmon needs ε₁ near −3.5 and a small ε₂.", "From 0.3 eV, the lowest energy that is looked at, to 2.87 eV, ε₁ is negative for one polarisation and positive for another. But to count as hyperbolic it has to be larger in size than ε₂ in both, and no such range is 0.05 eV wide. Within that stretch it comes nearest at 0.44 eV, where ε is −79 + 136i across c and 36 + 54i along c.", "r²SCAN+rVV10 puts the filled d bands of Au too high, so any transitions from them begin too low, in a true metal by some tenths of an eV. These are the figures of the magnetic order that is given, and can change much with that order. The plasma energy and colour can be far off if the moments are false. Correlation, which makes the electrons of a narrow f band heavier, is left out, so the real plasma energies are probably lower. r²SCAN+rVV10 misplaces the f levels of Pu, so the transitions from or to them are unreliable.", "The remaining notes are on the crystal's structure and ground state.", "Spin–orbit coupling takes the ground state's density of states at the Fermi level from 0.63 to 0.83 per eV per atom. So large a change may come from a sharp peak, and is then unreliable."]}, "run_times": {"this_property": ["r²SCAN+rVV10 single point with independent-particle optics (8 atoms, 432 k-points, 82 empty bands, k·p interpolation between the k-points, spin-polarised): 13 min on 16 vCPUs (Intel Xeon)."]}}